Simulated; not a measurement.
{"formula": "LiUO2(PO4)·4H2O", "space_group": "P4/n", "property": "electronic permittivity and Born charges", "method": {"name": "HSE06 perturbation theory, with the ions held, on the structure from r²SCAN+rVV10", "program": "dft", "known_error": "In our tests of HSE06 on 19 crystals without moments, the electronic permittivity was typically 2% from the measured one, and at worst 35% too low, but no tested crystal was molecular or hydrogen-bonded or had Pa or a heavier actinide."}, "notes": ["The indices and the reflectance, at normal incidence, hold well below the gap and above the vibrations, and the polarisability is by Clausius and Mossotti's relation. A single permittivity is a mean over directions, and the single index and the reflectance follow from the mean electronic permittivity. The principal indices are listed lowest first, and the birefringence is their spread.", "Tensors have x along a and y in the plane of a and b, and a Born tensor is that of the atom at its site's listed position, with a row for each direction of the field. An element's sites are numbered in the structure's order.", "The structure's stability wasn't tested in HSE06.", "The values leave out spin–orbit coupling.", "The remaining notes are on the crystal's structure and ground state.", "Where empty 5f levels set the gap, that in r²SCAN+rVV10 can be far narrower than a hybrid functional's, and we haven't tested it against measurement.", "With spin–orbit coupling a gap in r²SCAN+rVV10 is usually too narrow, so it needn't be nearer the real one than the gap without."], "structure": {"origin_choice": 2, "cell": {"a": 6.874, "c": 8.987}, "sites": [["Li", "2a", 0.25, 0.75, 0], ["U", "2c", 0.25, 0.25, 0.3989], ["H", "8g", 0.0807, 0.1058, 0.8838], ["H", "8g", 0.0761, 0.8348, 0.2293], ["P", "2b", 0.25, 0.75, 0.5], ["O", "2c", 0.25, 0.25, 0.2003], ["O", "2c", 0.25, 0.25, 0.5973], ["O", "8g", 0.0308, 0.8063, 0.1284], ["O", "8g", 0.0798, 0.6924, 0.6021]], "relaxed_in": "r²SCAN+rVV10", "starting_structure": "a measured one from the Crystallography Open Database"}, "values": {"electronic_permittivity": 2.45, "refractive_index": 1.56, "principal_refractive_indices": [1.535, 1.578, 1.578], "birefringence": 0.043, "reflectance_below_the_gap": 0.048, "electronic_polarisability_Å3_per_formula_unit": 16.5, "electronic_permittivity_tensor": [[2.49, 0, 0], [0, 2.49, 0], [0, 0, 2.36]], "born_charges_e": [{"site": "Li", "mean": 1.08, "tensor": [[0.98, 0.01, 0], [-0.01, 0.98, 0], [0, 0, 1.28]]}, {"site": "U", "mean": 4.82, "tensor": [[5.02, -0.24, 0], [0.24, 5.02, 0], [0, 0, 4.41]]}, {"site": "H1", "mean": 0.6, "tensor": [[0.84, -0.3, 0], [-0.29, 0.54, -0.06], [0, -0.04, 0.43]]}, {"site": "H2", "mean": 0.56, "tensor": [[0.51, 0.1, 0.32], [0.1, 0.34, 0.16], [0.26, 0.11, 0.83]]}, {"site": "P", "mean": 3.78, "tensor": [[4.29, 0.49, 0], [-0.49, 4.29, 0], [0, 0, 2.74]]}, {"site": "O1", "mean": -1.21, "tensor": [[-0.64, 0, 0], [0, -0.64, 0], [0, 0, -2.34]]}, {"site": "O2", "mean": -1.07, "tensor": [[-0.67, 0.02, 0], [-0.02, -0.67, 0], [0, 0, -1.88]]}, {"site": "O3", "mean": -1.1, "tensor": [[-1.18, -0.03, -0.15], [-0.04, -1.02, -0.05], [-0.07, -0.02, -1.11]]}, {"site": "O4", "mean": -1.91, "tensor": [[-3.29, -0.09, 0.61], [0.07, -1.22, 0.26], [0.38, 0.19, -1.2]]}]}, "ground_state": {"method": "r²SCAN+rVV10", "program": "dft", "energy_above_hull_meV_per_atom": 0, "magnetic_order": "none"}, "run_times": {"this_property": ["HSE06 single point (42 atoms, 18 k-points): 69 s on 16 vCPUs (AMD EPYC).", "HSE06 DFPT permittivity and Born charges with their ground state (42 atoms, 18 k-points): 6.8 min on 32 vCPUs (AMD EPYC).", "Together these used 3.9 vCPU-hours."]}}